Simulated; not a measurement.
{"formula": "LiMnVF6", "space_group": "P321", "property": "band gap and magnetic moments under pressure", "method": {"name": "r²SCAN+U (U = 1.7 eV on Mn and 1 eV on V), from cells of slightly less and more volume with the shape and atoms relaxed, at 0 K", "program": "dft", "known_error": "In our tests of r²SCAN on nine mostly stiff crystals without moments, the gap's dE/d ln V was on average 1.0 eV from the measured one and its dE/dP 7 meV per GPa, though a soft crystal's error per GPa can be many times that, and those tests say nothing of a magnet's slopes."}, "notes": ["The remaining notes are on the crystal's structure and ground state.", "In our tests on five chlorides and bromides, the gap in r²SCAN with a U was up to 1.5 eV too narrow. We have tested no fluoride, whose gap may be several eV too narrow.", "r²SCAN+U can choose the wrong magnetic order, or give one to a crystal that really has none."], "caution": "Some of these results are doubtful; see the notes after them.", "values": {"gap_slope_with_pressure_meV_per_GPa": -3.7, "gap_slope_with_log_volume_eV": 0.31, "least_direct_gap_slope_with_log_volume_eV": 0.31, "log_moment_slope_with_log_volume": 0.05, "hydrostatic_bulk_modulus_GPa": 84.3}, "structure": {"cell": {"a": 8.702, "c": 4.65}, "sites": [["Li", "1a", 0, 0, 0], ["Li", "2d", "1/3", "2/3", 0.5066], ["Mn", "3e", 0.6457, 0, 0], ["V", "3f", 0.314, 0, 0.5], ["F", "6g", 0.1094, 0.5314, 0.2735], ["F", "6g", 0.107, 0.2206, 0.2421], ["F", "6g", 0.2184, 0.7787, 0.7255]], "relaxed_in": "r²SCAN+U (U = 1.7 eV on Mn and 1 eV on V)", "starting_structure": "a measured one from the Crystallography Open Database"}, "ground_state": {"method": "r²SCAN+U", "program": "dft", "energy_above_hull_meV_per_atom": 0, "band_gap_eV": 1.87, "magnetic_order": "ferrimagnetic", "kind_of_order_is_decided_in_this_method": false}, "notes_on_the_results": {"notes": ["With 2% less and more volume (steps of 0.02 in ln V), and the shape and atoms relaxed, in the same magnetic order, the pressure changes by +1.76 and −1.61 GPa, which is a bulk modulus of 84.3 GPa. Each 1% of volume changes a by 0.35% and c by 0.30%.", "The r²SCAN+U gap changes by −6 meV when squeezed and by +6 meV when stretched, so dE/d ln V is 0.31 eV and dE/dP is −3.7 meV per GPa.", "The gap stays direct, so the least direct gap has nearly the same slope.", "The integral of the spin density's size, which is 0.77 μB per atom, changes by −0.10% when squeezed and by +0.10% when stretched, so d ln m/d ln V is 0.05. The net moment doesn't change.", "A slope of under 1 eV in the volume is within the method's error, so even its sign is unsure.", "The remaining notes are on the crystal's structure and ground state.", "The magnetic order is undecided, since the lowest states are too close to rank with confidence."]}, "run_times": {"this_property": ["r²SCAN+U relaxation in a fixed cell, 5 runs (27 atoms, 180 k-points, spin-polarised): from 40 s (1 step) to 2.2 min (6 steps) on 16 vCPUs (AMD EPYC), summing to 6.2 min.", "r²SCAN+U single point with band energies, 3 runs (27 atoms, 180 k-points, spin-polarised): from 36 s to 92 s (both of those: bands at 25 k-points) on 16 vCPUs, summing to 2.8 min.", "Together these used 2.4 vCPU-hours."]}}